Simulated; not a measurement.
{"formula": "CaMg2N2", "space_group": "P-3m1", "property": "band gap", "method": {"name": "HSE06, without phonons or spin–orbit coupling, but for the values that name the coupling", "program": "dft", "known_error": "In our tests on 150 semiconductors to which it gave 1 to 4 eV, HSE06 missed the measured gap by 0.3 eV on average, and was up to about 1 eV too narrow in ionic ones."}, "structure": {"cell": {"a": 3.53, "c": 6.055}, "sites": [["Ca", "1a", 0, 0, 0], ["Mg", "2d", "1/3", "2/3", 0.3598], ["N", "2d", "1/3", "2/3", 0.733]], "relaxed_in": "r²SCAN", "starting_structure": "a calculated one from the Materials Project"}, "values": {"band_gap_eV": 3.26, "gap_type": "direct", "valence_top_at": "Γ", "conduction_bottom_at": "Γ", "least_direct_gap_eV": 3.26, "band_gap_with_spin_orbit_eV": 3.26}, "measured": ["The measured band gap is about 3.2 eV, a direct gap, at room temperature, by diffuse reflectance, on a polycrystal, taken here to be of the form with space group P-3m1 (Tsuji et al., arXiv:1902.10495, 2019).", "A measured gap includes the effects of vibrations and of spin–orbit coupling, which usually narrow it, and an optical one is lower again by the exciton's binding. Where the gap is indirect, a value that isn't said to be direct or indirect may be the lowest direct gap.", "Measured: band gap 3.2 eV (trigonal P-3m1, powder, 300 K, diffuse reflectance).", "Measured: band gap 3.25 eV (powder, optical reflectance)."], "ground_state": {"method": "r²SCAN", "program": "dft", "energy_above_hull_meV_per_atom": 0, "band_gap_eV": 2.77, "magnetic_order": "none"}, "notes_on_the_results": {"notes": ["Spin–orbit coupling doesn't change the gap in r²SCAN on this structure, and so is taken not to change HSE06's."]}, "run_times": {"this_property": ["HSE06 single point with band energies (5 atoms, 196 k-points, bands at 2 k-points): 11 s on 16 vCPUs (Intel Xeon).", "r²SCAN+SOC single point with band energies (5 atoms, 196 k-points, with a search for the band edges): 7 s on 16 vCPUs (AMD EPYC).", "Together these used 4.8 vCPU-minutes.", "Of these, the runs added for a study of the band edges with spin–orbit coupling used 1.9 vCPU-minutes."]}}